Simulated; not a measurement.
{"formula": "Cs3VF6", "space_group": "P2_1/c", "property": "a calculation that gave no result", "of": {"calculation": "magnetocrystalline anisotropy", "settings": {"functional": "r2SCAN", "self-consistent": false}}, "method": {"name": "magnetocrystalline anisotropy, for the crystal as relaxed in r²SCAN+U (U = 1 eV on V)", "program": "dft"}, "notes": ["The remaining notes are on the crystal's structure and ground state.", "In our tests on five chlorides and bromides, the gap in r²SCAN with a U was up to 1.5 eV too narrow. We have tested no fluoride, whose gap may be several eV too narrow.", "r²SCAN+U can choose the wrong magnetic order, or give one to a crystal that really has none."], "caution": "The crystal's structure or ground state is in some doubt; see the notes after the results.", "structure": {"cell": {"a": 6.789, "b": 6.606, "c": 11.457, "beta": 124.44}, "sites": [["Cs", "2a", 0, 0, 0], ["Cs", "4e", 0.2609, 0.017, 0.7547], ["V", "2d", 0.5, 0, 0.5], ["F", "4e", 0.2331, 0.0075, 0.3007], ["F", "4e", 0.325, 0.6913, 0.0391], ["F", "4e", 0.359, 0.225, 0.5393]], "relaxed_in": "r²SCAN+U (U = 1 eV on V)", "starting_structure": "a calculated one from the Alexandria database"}, "ground_state": {"method": "r²SCAN+U", "program": "dft", "energy_above_hull_meV_per_atom": 0, "magnetic_order": "ferromagnetic", "kind_of_order_is_decided_in_this_method": false}, "notes_on_the_results": {"notes": ["The anisotropy is not settled, since second variation comes out unstable, and self-consistent runs alone aren't made for an order of so low a symmetry. The finest k-mesh has 24 points, with a smearing of 0.05 eV. An unstable response may be the method's fault, or the calculated collinear order may be no minimum.", "The remaining notes are on the crystal's structure and ground state.", "The magnetic order is undecided, since the lowest states are too close to rank with confidence."]}, "run_times": {"this_calculation": ["r²SCAN single point with force-theorem magnetic anisotropy, stopped by an error, 3 runs (20 atoms, 24 k-points, spin-polarised): 75 s to 3.6 min each on 16 vCPUs (Intel Xeon), summing to 6.2 min.", "r²SCAN single point (20 atoms, 24 k-points, spin-polarised): 2.1 min on 4 vCPUs (Intel Xeon).", "pymatgen, Ewald sums of magnetic dipoles: 1 s on 4 vCPUs (AMD EPYC).", "Together these used 1.8 vCPU-hours."]}}